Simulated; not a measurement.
{"formula": "HgCl", "space_group": "I4/mmm", "property": "relaxed structure and ground state", "method": {"name": "RPBE", "program": "dft", "in_general": "The crystal is relaxed with density functional theory in a plane-wave PAW code, using RPBE, a GGA functional, with spin. DFT starts from a learned potential's guess (PET-MAD or PET-OMat) where that lies near the starting structure, and from the starting structure too where the guess goes far. A few collinear magnetic orders are tried wherever a moment survives, and the relaxation keeps the starting symmetry unless such an order lowers it. All this is at 0 K, for perfectly ordered crystals, without zero-point energy, spin–orbit coupling, a Hubbard U or long-range dispersion forces."}, "caution": "Some of these results are doubtful; see the notes after them.", "values": {"volume_Å3_per_atom": 44.99, "density_g_per_cm3": 4.36, "formation_energy_eV_per_atom": -0.497, "band_gap_eV": 3.59, "least_direct_gap_eV": 3.65, "magnetic_order": "none"}, "structure": {"cell": {"a": 5.645, "c": 11.294}, "sites": [["Hg", "4e", 0, 0, 0.1155], ["Cl", "4e", 0, 0, 0.327]], "relaxed_in": "RPBE", "starting_structure": "a measured one from the Crystallography Open Database", "before_relaxation": {"space_group": "I4/mmm", "cell": {"a": 4.479, "c": 10.905}, "sites": [["Hg", "4e", 0, 0, 0.119], ["Cl", "4e", 0, 0, 0.3356]]}}, "measured": ["Measured at an unlisted temperature: a = 4.479 Å and c = 10.905 Å (Calos et al., Zeitschrift für Kristallographie 187, 305, 1989; COD 9008395). The relaxed volume is 64.5% larger. In the measured cell, the relaxed fractional coordinates put every atom within 0.10 Å of its measured place."], "notes_on_the_results": {"notes": ["Relaxed HgCl: space group I4/mmm, 4 atoms in the primitive cell, 44.99 Å³ per atom, 4.36 g/cm³", "Neighbours: Hg has 1 Cl at 2.39 Å and 1 Hg at 2.61 Å (Cl–Hg–Hg 180°). Cl has 1 Hg at 2.39 Å.", "The strongest bonds, judged by their lengths, form separate Hg₂Cl₂ groups, and the shortest contact between those is Cl–Cl at 3.91 Å.", "DFT ends in this structure from a learned potential's guess, which lay near the starting structure.", "Formation energy: −0.497 eV per atom, from fcc Hg (space group Fm-3m, not its usual form) and Cl₂ molecules.", "Magnetism: no moments survive from a start with parallel spins.", "Band gap (RPBE): 3.59 eV, indirect, from the zone-boundary point k = (0.5, 0, 0.5) to a point near k = (0, 0, 0.62). The least direct gap is 3.65 eV, at a point near k = (0, 0, 0.62). Here k is in the reciprocal axes of the conventional cell."], "on_the_method": {"caveats": ["Its layers, chains or molecules are all but unbound in this functional, so its volume probably depends on where the relaxation stopped."]}}, "run_times": {"this_calculation": ["RPBE single point (4 atoms, 75 k-points, spin-polarised): 7 s on 4 vCPUs (Intel Xeon).", "RPBE relaxation, 3 runs (4 atoms): from 6 s (75 k-points, 2 steps) to 38 s (75 k-points, 16 steps) on 4 vCPUs (Intel Xeon), summing to 50 s.", "RPBE single point with band energies, 3 runs (4 atoms, 75 k-points): from 5 s (bands at 12 k-points) to 7 s (bands at 39 k-points) on 4 vCPUs (Intel Xeon), summing to 18 s.", "Together these used 5.0 vCPU-minutes."]}}